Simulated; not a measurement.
{"formula": "Zr2Ti2C3", "space_group": "C2/m", "property": "Bader charges", "method": {"name": "r²SCAN, with Bader's analysis of the density", "program": "our DFT code", "known_error": "In our tests on over 100 crystals, our DFT code's and VASP's mean charges of an element differed by 0.01 e in the median, and by about 0.3 e at most, in perchlorates, where our DFT code's match a calculation with all the electrons."}, "notes": ["Sites are numbered by element in the order of the structure's list, and are given only where an element's atoms differ by 0.05 e or more.", "A Bader charge is not an oxidation state: in a salt it's usually smaller, and in an alloy it also counts how the atoms share the space.", "Our own script averages the atoms' charges, and gives any maximum of the density on a bond between two like atoms of a non-metal or metalloid to those atoms.", "Electrons between the atoms, as in an electride, count as an atom's unless the density has a maximum there."], "values": {"mean_charges_e": {"Zr": 1.71, "Ti": 1.45, "C": -2.11}, "charges_of_unlike_sites_e": {"C1": -2.18, "C2": -2.08}, "mean_basin_volumes_Å3": {"Zr": 14.0, "Ti": 11.1, "C": 14.5}}, "structure": {"cell": {"a": 10.86, "b": 3.256, "c": 5.478, "beta": 104.39}, "sites": [["Zr", "4i", 0.3814, 0, 0.1364], ["Ti", "4i", 0.1438, 0, 0.3528], ["C", "2a", 0, 0, 0], ["C", "4i", 0.2504, 0, 0.7373]], "relaxed_in": "r²SCAN", "starting_structure": "a calculated one from the Alexandria database"}, "ground_state": {"method": "r²SCAN", "program": "our DFT code", "energy_above_hull_meV_per_atom": 15, "magnetic_order": "none"}, "run_times": {"this_property": ["Our DFT code, r²SCAN single point with Bader charges (7 atoms, 972 k-points): 5 s on 16 vCPUs (AMD EPYC)."]}}